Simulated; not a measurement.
{"film": "amorphous In–Ga–Zn oxide (In:Ga:Zn = 10:1:1)", "defect": "one added H", "method": "Plane-wave PAW DFT in VASP 6.6.1, with the potentials In_d, Ga_d_GW, Zn, O and H, at 450 eV, in a periodic amorphous cell of about 72 metal atoms, made self-consistent at the one k-point (¼, ¼, ¼). Each run begins with a rough one in PBEsol, which in a charged cell gives a BRMIX warning, as it starts from neutral atoms. Every run is a single point at a structure that r²SCAN relaxed in our DFT code, in a cell that a learned potential had quenched. A defect's structure is a minimum from a search about one site. It needn't be the lowest there, nor its charge the stable one. The cell has one defect for about 100 O, and a uniform background cancels any charge. Its O are matched to the perfect film's by the least movement, which also names any vacant site, and a distance from the defect is from the nearest of that site and its H. r²SCAN and LAK are meta-GGAs, and HSE06 is a screened hybrid. A shift is a core electron's binding energy, as XPS sees it, less its element's mean in the perfect cell. An initial-state shift has no hole, and is that of the depth of r²SCAN's 1s level, for the metals too. A shift with the hole comes from the cost in total energy of taking an electron from one atom's O 1s, In 3d, Ga 2p or Zn 2p shell and out of the cell, while the valence electrons relax, without spin, and the atoms and the other core electrons are held. That cost less the 1s level's depth is set against its mean over eight O, or two atoms of that metal, drawn at random from the perfect cell, and the difference is added to the initial-state shift. A defect's cell is aligned with the perfect one on the levels of the half of the atoms that lie furthest from the defect. The atoms described are any hydroxyl's O, the nearest metal to any H on metal and, where electrons are trapped, the nearby metal or pair of metals whose spheres gain most s electrons in r²SCAN. Beside an H, those must also match the metals that hold the electrons in our DFT code. If that leaves no O or no metal, the most changed one is added, which is that within 4 Å whose 1s level the defect moves most, up or down. In, Ga and Zn count as bonded to O within 2.65, 2.35 and 2.5 Å, and to H within 2.45, 2.2 and 2.25, and H to O within 1.3.", "film's_making": "The film is modelled by 7 cubic, periodic and stoichiometric cells of 177 atoms, with no surface and no hydrogen of their own. A learned potential cooled each from a melt, at 30 K/ps from 1,900 to 700 K, at no pressure. Most compositions were cooled more slowly, but those like this one then tend to crystallise. 1 more of this film's cells was dropped for beginning to crystallise. r²SCAN relaxed the cells to zero pressure, though a cube keeps a shear stress of about 1 GPa, and aged them: it put a vacancy (neutral, and +2) or a proton at each O, or a hydride beside each metal atom, relaxed, undid that and relaxed again, and kept any form that was over 0.04 eV lower with no O–O or metal–metal bond. A wider search can still find lower ones. A sputtered or ALD film isn't made so, and its structure may differ.", "known_errors": "An initial-state shift can have the wrong sign beside a defect: in our first 450 or so defects, r²SCAN's hole added 0.4 to 1.0 eV at a hydroxyl, and took 0.3 to 1.0 eV from a metal with trapped electrons, 0.2 ± 0.1 from a hydride's metal and 0.1 ± 0.2 from an O beside a vacancy. Beside a charged defect that was alone, with no free carriers, the shifts would be roughly 0.2 eV higher for each positive charge and lower for each negative one, which can be 100% of them, and that isn't added. The few drawn atoms leave the zero of the shifts with a hole unsure by about 0.04 eV, or 8% of a shift of 0.5 eV. In five defects' cells, a cutoff of 600 eV or four k-points moved r²SCAN's shifts by at most 0.01 eV, or 2% of their mean size. Between gases, such shifts were within about 5% of those of PySCF with all electrons, though each metal had only two or three gases. No larger cell was tried, and no second code has repeated a film.", "lab_check": "Against hydroxyls' measured O 1s shifts in eight crystalline hydroxides and oxyhydroxides, r²SCAN's were 14% (0.16 eV) off on average, mostly too small, which passes our bar of 25%. LAK's and HSE06's were 12% off. In amorphous InGaZnO₄, ZnGa₂O₄ and ZnAl₂O₄, seven separations of O 1s from a metal's line, less the same in that metal's own oxide, were 92% (0.23 eV) off in r²SCAN, which misses that bar, though the sources themselves scatter by 0.1 to 0.3 eV. The shifts of metal–metal bonds in GaSe and InSe had the right sign and were 33% too small, but are too few for a test. No shift at a vacancy or a hydride was checked.", "series": "XPS shifts: added H atoms in amorphous In–Ga–Zn oxide (In:Ga:Zn = 10:1:1)", "cell": {"name": "cell 4, site 130", "atoms_with_no_defect": "In60 Ga6 Zn6 O105", "side_Å": 13.36, "film's_density_g/cm³": 6.57}, "charge": "−1", "hydrogen_is": "a hydroxyl", "atoms_within_4_Å_of_the_defect_or_described_below,_by_their_numbers_in_this_cell,_xyz_in_Å": "H 177: 0.00 0.00 0.00; O 142: -0.93 0.29 -0.08; O 118: 1.85 -0.24 0.60; In 26: -1.59 0.73 1.88; Ga 64: 1.77 1.32 1.57; In 14: -2.17 -0.84 -1.41; O 130: 0.97 2.59 0.41; O 88: 0.39 0.65 2.72; O 150: -0.39 -1.11 -2.59; O 75: -1.36 -2.72 -0.48; In 54: 2.67 -0.92 -1.24; Zn 67: 0.30 0.60 -3.17; O 163: 2.17 0.74 -2.32; In 20: -1.77 2.45 -1.41; O 108: 1.96 -2.72 -0.22; O 152: -1.86 2.76 0.62; In 2: 0.49 -2.92 -1.75; O 128: -1.73 -1.27 2.75; In 13: 1.86 2.69 -1.55; O 127: -0.03 2.54 -2.61; In 56: 2.59 -1.92 1.79; O 171: -2.56 0.98 -2.50; In 30: -1.47 -3.03 1.60; O 92: 0.58 -2.86 2.51; In 21: 3.23 2.97 2.90", "about_this_form": ["A wider search in r²SCAN has since found a lower form at this site and charge.", "Its H is bonded as at charge +1, and metals nearby trap the two further electrons. Except in Ga-rich films with no In, such forms nearly always lie over their site's form at +1 in HSE06, even with the Fermi level at the conduction edge.", "The film doesn't go back once this defect is undone, so its changes include a lasting rearrangement."], "atoms": [{"line": "O 1s of atom 142", "is": "a hydroxyl's O", "neighbours_(and_how_many_O_each_metal_has)": "In at 2.11 Å (6 O), In at 2.14 Å (6 O); H at 0.983 Å", "from_the_defect_Å": 0.98, "in_the_perfect_film": "In at 2.01 Å (6 O), In at 2.05 Å (6 O), In at 2.22 Å (5 O)", "moved_from_there_Å": 0.38, "initial-state_shift_in_r²SCAN_eV": 1.03, "of_which_the_change_from_the_perfect_film_eV": 1.26, "shift_with_the_hole_eV": {"r²SCAN": 1.88, "LAK": 2.03, "HSE06": 1.9}}, {"line": "In 3d of atom 21", "is": "a metal with a share of the trapped electrons", "neighbours": "O at 2.07, 2.16, 2.25 and 2.55 Å; nearest metal Ga at 2.57 Å", "from_the_defect_Å": 5.26, "in_the_perfect_film": "O at 2.04, 2.05, 2.05, 2.30 and 2.38 Å; nearest metal Ga at 3.08 Å", "moved_from_there_Å": 0.33, "s_electrons_gained_in_r²SCAN": 0.13, "initial-state_shift_in_r²SCAN_eV": 0.27, "of_which_the_change_from_the_perfect_film_eV": 0.17, "shift_with_the_hole_eV": {"r²SCAN": -0.19, "LAK": -0.19, "HSE06": -0.23}}, {"line": "Ga 2p of atom 64", "is": "a metal with a share of the trapped electrons", "neighbours": "O at 1.84, 1.89 and 1.92 Å; nearest metal In at 2.57 Å", "from_the_defect_Å": 2.71, "in_the_perfect_film": "O at 1.81, 1.85, 1.86 and 1.87 Å; nearest metal In at 3.08 Å", "moved_from_there_Å": 0.34, "s_electrons_gained_in_r²SCAN": 0.08, "initial-state_shift_in_r²SCAN_eV": 0.25, "of_which_the_change_from_the_perfect_film_eV": 0.4, "shift_with_the_hole_eV": {"r²SCAN": -0.25, "LAK": -0.32, "HSE06": -0.29}}], "other_atoms_within_4_Å": {"columns": "the atom (and its neighbours), its distance from the defect in Å, its initial-state shift in r²SCAN, and the change in that from the perfect film, in eV", "rows": ["O 118 (In2Ga) 1.96 -0.03 0.08", "In 26 (6 O) 2.57 0.07 0.16", "In 14 (6 O) 2.72 -0.35 -0.22", "O 130 (In2Ga) 2.80 -0.18 -0.23", "O 88 (In3Ga) 2.83 0.17 0.12", "O 150 (In3Zn) 2.84 0.29 0.01", "O 75 (In3Zn) 3.07 0.38 -0.15", "In 54 (5 O) 3.09 -0.25 -0.03", "Zn 67 (4 O) 3.24 0.11 0.11", "O 163 (In3Zn) 3.26 0.08 0.04", "In 20 (4 O, was 5 O) 3.33 0.26 0.48", "O 108 (In3Zn) 3.36 -0.23 -0.37", "O 152 (In3Ga) 3.38 0.62 0.39", "In 2 (6 O) 3.44 0.14 -0.23", "O 128 (In4) 3.49 0.02 0.05", "In 13 (6 O) 3.62 -0.27 -0.13", "O 127 (In3Zn) 3.64 0.39 0.04", "In 56 (6 O) 3.69 0.08 0.11", "O 171 (In3, was In4) 3.72 -0.38 -0.08", "In 30 (5 O) 3.73 0.18 -0.01", "O 92 (In4) 3.85 0.01 -0.17"]}, "initial-state_shifts_in_r²SCAN_of_the_cell's_104_O_other_than_a_hydroxyl's": {"mean_change_from_the_perfect_film_of_the_12_within_4_Å_eV": -0.02, "greatest_eV": {"here": 0.63, "at_the_same_sites_in_the_perfect_film": 0.85}, "number_over_+0.8_eV": {"here": 0, "at_the_same_sites_in_the_perfect_film": 1}}, "rough_addition_to_the_shifts_beside_the_defect_if_it_were_alone,_with_no_background_or_free_carriers,_as_a_point_charge_in_the_film's_calculated_static_permittivity_eV": -0.18, "mean_seconds_for_one_hole_on_16_vCPUs,_with_the_last_two_starting_from_r²SCAN's_orbitals": {"the start in PBEsol": 282, "r²SCAN": 447, "LAK": 568, "HSE06": 2690}, "run_times": ["r²SCAN ground state, with core levels and field gradients, in VASP, 2 runs (177 to 178 atoms): 444 to 661 s each on 16 vCPUs (Intel Xeon).", "single points with a core hole in r²SCAN, then LAK, then HSE06, in VASP, 3 runs (178 atoms): 3,755 to 4,286 s each on 16 vCPUs (AMD EPYC, Intel Xeon).", "LAK ground state, with core levels and field gradients, in VASP (178 atoms): 868 s on 16 vCPUs (AMD EPYC).", "HSE06 ground state, with core levels and field gradients, in VASP (178 atoms): 3,471 s on 16 vCPUs (AMD EPYC)."]}